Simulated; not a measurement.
{"subject": "Diffusion of one Ir adatom at an A step (with a square microfacet), with Mg in every second site of its edge, of Ir(111)", "series": ["Ir adatoms at an A step (with a square microfacet) of Ir(111), with a solute in its edge, in which the solute changes"], "substrate": "The cell has Ir₇₈Mg₂ and one adatom, in 10.84 × 11.18 Å at 90°, and is 24.3 Å high. It was cut from the fcc crystal (a = 3.834 Å in r²SCAN+rVV10), with close-packed rows along x, and its lowest 40 atoms are held. The slab is the vicinal (3 2 2) face, whose straight steps have no kinks and lie only four or five rows apart. The added element's arrangement is a chosen model, and wasn't compared with others, such as mixed, clustered or misfitted ones. The clean slab was relaxed in each semilocal method, also from one random shake, which found nothing lower by over 0.02 eV. No other reconstruction was tried, whatever the real face does.", "method": {"r²SCAN+rVV10": "Plane-wave PAW in the DFT code, with a cutoff of 570 eV (the middle of a smooth one), 3 × 3 k-points centred on Γ, Gaussian smearing of 0.15 eV extrapolated to zero, and a dipole correction. Spin is collinear, with a free moment. Each site and saddle is converged to 0.03 eV/Å on DFT's own forces, and each saddle's DFT curvature along its path is negative or nearly zero, unless a doubt says otherwise. Forces had an SCF tolerance of 1e-6 eV an atom, which is looser than the default. Each energy had the default, and the program's search for lower electronic states.", "PBEsol": "Converged in the same way at its own lattice constant (-0.1%), with a cutoff of 420 eV. Its points began at r²SCAN+rVV10's, and it had no search of its own for other sites or paths.", "RPBE": "Converged in the same way at its own lattice constant (+1.4%), with a cutoff of 420 eV. Its points began at r²SCAN+rVV10's, and it had no search of its own for other sites or paths.", "search": "The learned potential PET-MAD-S v1.6.0 and then PET-OMAD-S v1.0.0, corrected to this case's 50 r²SCAN+rVV10 points, proposed the structures. From 22 unlike places it found 10 sites and traced 10 paths between sites, and 6 exchanges with one surface atom, of which DFT followed the lowest if it came within about 0.6 eV of the hops. Every energy here is DFT's, but which sites a saddle joins, and the stability of each point in other directions, rest on that corrected potential.", "left_out": "The energies have no zero-point or thermal part, and no spin–orbit coupling. The cell is neutral, and the surface has no defects but those named."}, "known_errors": ["Against 5 measured barriers along steps, r²SCAN+rVV10's median error is 35% (0.27 eV), and against 10 measured Ehrlich–Schwoebel barriers it is 0.15 eV (120% of their mean size), with 0.68 eV the worst. PBEsol's are 39% and 136%, and RPBE's 30% and 98%. Always guessing the median measured value would err by 18% and 0.05 eV (44%), so both miss our marks. It was noticed afterwards that one measured descent probably counts from a trap at the step's brink. Counted so, r²SCAN+rVV10's median error falls to 0.10 eV (85%), which still misses. Real steps have kinks, at which descent can be easier. On flat faces, mostly of metals, r²SCAN+rVV10's barriers have a median error of 26% against 87 measurements, which misses our mark of 20%.", "Against 26 measured adsorption energies of metal atoms, nearly all on metals, r²SCAN+rVV10's median error is 26% (0.53 eV; always guessing the measured median gives 15%), and it binds too strongly in 21. That misses our mark of 10%.", "A harder search from other starts, begun on another potential, was made for 7 random cases of this sort (1 slower one had not ended, and may do worse). It changed none of 27 barriers by over 0.03 eV, and 1 more had a value in only one of the searches. Rearranged structures are only met by chance, and it met one over 0.1 eV below the usual search's lowest in none of those cases.", "In 4 random cases at steps, one more layer with a finer k-mesh and more vacuum changed barriers by a mean of 0.02 eV (4% of their mean size) and at most 0.05 eV, and adsorption energies by a mean of 0.01 eV (1% or less of their mean size) and at most 0.01 eV. It changed one case's Ehrlich–Schwoebel barriers by more, from +0.09 to -0.06 eV by a hop, and from -0.07 to -0.16 by exchange. Wider terraces weren't tried. "], "meanings": "An adsorption energy is from the clean slab and the free atom, and is negative where the atom binds. The terrace's hop runs along the step, between the first and second rows behind the edge's own. A barrier for descending counts from the lowest site at the brink, or from the terrace's if the brink has none. An Ehrlich–Schwoebel barrier is the descent's saddle less that of the terrace's hop. In an exchange the adatom takes the place of an atom of the edge, and pushes it out to the step's foot. Exchange on the terrace and along the foot isn't covered, though on some (100) faces it is the terrace's easier move.", "doubts": ["Some of these results are doubtful; see the notes after them."], "energies_eV": {"barrier for hopping along the step's foot": {"r²SCAN+rVV10": 1.439, "PBEsol": 1.456, "RPBE": 1.314}, "barrier for descending by a hop": {"r²SCAN+rVV10": 1.155, "PBEsol": 1.26, "RPBE": 0.954}, "Ehrlich–Schwoebel barrier, by a hop": {"r²SCAN+rVV10": 0.402, "PBEsol": 0.379, "RPBE": 0.124}, "barrier for descending by exchange": {"r²SCAN+rVV10": 0.182, "PBEsol": 0.264, "RPBE": 0.247}, "Ehrlich–Schwoebel barrier, by exchange": {"r²SCAN+rVV10": -0.571, "PBEsol": -0.618, "RPBE": -0.583}, "energy at the step's foot, from the terrace": {"r²SCAN+rVV10": -1.491, "PBEsol": -1.455}, "adsorption energy at the step's foot": {"r²SCAN+rVV10": -7.016, "PBEsol": -7.692, "RPBE": -6.07}, "adsorption energy in the rearranged structure": {"r²SCAN+rVV10": -8.185}}, "agreement_between_methods": ["The barrier for hopping along the step's foot spans 0.142 eV among these 3 methods, or 10% of their mean size.", "The adsorption energy at the step's foot spans 1.622 eV among these 3 methods, or 23% of their mean size.", "Of descent by a hop and descent by exchange, descent by exchange is lower in r²SCAN+rVV10, PBEsol and RPBE.", "They agree on the sign of each energy that more than one of them gives."], "rates_per_second": {"about": "At 25, 100, 250 and 400 °C, for crossing one copy of that saddle from the site that its barrier counts from, by transition-state theory with no tunnelling or recrossing. Every method takes r²SCAN+rVV10's prefactors, which treat the adatom alone, on a held slab, as a quantum harmonic oscillator. The prefactors haven't been checked against measurements, and an error of 0.1 eV in a barrier changes a rate 49-fold at 25 °C and 5.6-fold at 400 °C.", "hopping on the terrace": {"prefactor": "2.7e12, 2.7e12, 2.7e12, 2.7e12 (from vibrations of 2.8, 3.0 and 4.7 THz at the site, and 3.1 and 4.9 THz across the saddle)", "r²SCAN+rVV10": "3.1e4, 1.2e6, 7.9e7, 8.1e8", "PBEsol": "7.9e2, 6.5e4, 9.9e6, 1.6e8", "RPBE": "2.7e3, 1.8e5, 2.0e7, 2.8e8", "fastest_over_slowest": "39, 19, 8, 5.1"}, "hopping along the step's foot": {"prefactor": "3.6e12, 3.6e12, 3.6e12, 3.6e12 (from vibrations of 2.7, 3.4 and 4.7 THz at the site, and 2.6 and 4.6 THz across the saddle)", "r²SCAN+rVV10": "1.7e-12, 1.3e-7, 4.9e-2, 6.0e1", "PBEsol": "8.9e-13, 7.8e-8, 3.4e-2, 4.5e1", "RPBE": "2.2e-10, 6.4e-6, 7.9e-1, 5.2e2", "fastest_over_slowest": "2.5e2, 83, 23, 12"}, "descending by a hop": {"prefactor": "2.3e12, 2.3e12, 2.3e12, 2.3e12 (from vibrations of 2.2, 2.3 and 5.3 THz at the site, and 2.1 and 5.4 THz across the saddle)", "r²SCAN+rVV10": "6.9e-8, 5.8e-4, 1.7e1, 5.2e3", "PBEsol": "1.2e-9, 2.2e-5, 1.7e0, 8.4e2", "RPBE": "1.7e-4, 3.0e-1, 1.5e3, 1.7e5", "fastest_over_slowest": "1.5e5, 1.4e4, 8.9e2, 2.0e2"}, "descending by exchange": {"prefactor": "2.7e12, 2.7e12, 2.7e12, 2.7e12 (assumed to be that for hopping on the terrace, so these rates may be tenfold off or more)", "r²SCAN+rVV10": "2.3e9, 9.3e9, 4.7e10, 1.2e11", "PBEsol": "9.3e7, 7.3e8, 7.7e9, 2.8e10", "RPBE": "1.8e8, 1.2e9, 1.1e10, 3.8e10", "fastest_over_slowest": "24, 13, 6.2, 4.1"}}, "sites_and_saddles_in_r²SCAN+rVV10": {"terrace site": {"nearest_neighbours_A": "2 Ir at 2.42, 1 Ir at 2.45", "distance_beyond_the_edge's_row_A": -2.97, "height_over_the_edge's_row_A": 1.83, "most_displaced_atom_of_the_slab": "Ir, by 0.21 Å", "adatom's_Bader_charge_e": -0.14, "adatom's_Hirshfeld_moment_muB": 0.85, "cell's_moment_muB": 2.01, "change_in_the_work_function_eV": -0.29, "atoms_around_the_adatom_A": "Ir 0.00 0.00 0.00; Ir 1.51 -1.15 -1.50; Ir -1.51 -1.15 -1.50; Ir 0.00 1.37 -2.03; Ir 2.73 1.21 -2.06; Ir -2.73 1.21 -2.06; Mg 0.00 -3.53 -0.94; Ir 0.00 -0.77 -3.85"}, "saddle on the terrace": {"nearest_neighbours_A": "1 Ir at 2.40, 1 Ir at 2.41", "distance_beyond_the_edge's_row_A": -3.36, "height_over_the_edge's_row_A": 1.94, "most_displaced_atom_of_the_slab": "Ir, by 0.26 Å", "adatom's_Bader_charge_e": -0.08, "adatom's_Hirshfeld_moment_muB": 1.31, "cell's_moment_muB": 2.69, "change_in_the_work_function_eV": -0.32, "adatom's_rough_share_of_the_motion_along_the_path": 0.93, "atoms_around_the_adatom_A": "Ir 0.00 0.00 0.00; Ir 0.74 -1.62 -1.60; Ir -0.82 0.93 -2.06; Ir 1.92 0.81 -2.00; Ir -2.09 -1.43 -1.60; Ir -0.78 -3.70 -1.22; Ir 3.36 -1.45 -1.64; Ir 0.58 3.13 -2.55; Ir -0.77 -1.17 -3.91; Ir -3.51 0.81 -2.08"}, "site at the brink": {"energy_over_the_terrace_site_eV": -0.283, "nearest_neighbours_A": "1 Ir at 2.45, 2 Ir at 2.48", "distance_beyond_the_edge's_row_A": -1.44, "height_over_the_edge's_row_A": 2.01, "most_displaced_atom_of_the_slab": "Ir, by 0.11 Å", "adatom's_Bader_charge_e": -0.2, "adatom's_Hirshfeld_moment_muB": 0.55, "cell's_moment_muB": 0.92, "change_in_the_work_function_eV": -0.32, "atoms_around_the_adatom_A": "Ir 0.00 0.00 0.00; Ir 0.00 -1.81 -1.66; Ir -1.39 0.45 -2.00; Ir 1.39 0.45 -2.00; Mg -2.71 -1.97 -1.39; Mg 2.71 -1.97 -1.39; Ir 0.00 2.71 -2.54"}, "saddle of the descent by a hop": {"energy_over_the_terrace_site_eV": 0.872, "nearest_neighbours_A": "1 Ir at 2.25, 1 Mg at 2.59", "distance_beyond_the_edge's_row_A": 0.69, "height_over_the_edge's_row_A": 2.05, "most_displaced_atom_of_the_slab": "Mg, by 0.18 Å", "adatom's_Bader_charge_e": -0.55, "adatom's_Hirshfeld_moment_muB": 0.46, "cell's_moment_muB": 0.37, "change_in_the_work_function_eV": -0.1, "adatom's_rough_share_of_the_motion_along_the_path": 0.96, "atoms_around_the_adatom_A": "Ir 0.00 0.00 0.00; Ir -0.82 0.27 -2.08; Mg 1.95 0.04 -1.72; Ir 0.50 2.52 -2.56; Mg -3.51 0.11 -1.83; Ir -2.19 2.51 -2.57"}, "saddle of the descent by exchange": {"energy_over_the_terrace_site_eV": -0.101, "nearest_neighbours_A": "1 Ir at 2.41, 1 Ir at 2.44, 1 Mg at 2.52", "distance_beyond_the_edge's_row_A": -0.72, "height_over_the_edge's_row_A": 1.7, "most_displaced_atom_of_the_slab": "Mg, by 0.82 Å", "adatom's_Bader_charge_e": -0.55, "adatom's_Hirshfeld_moment_muB": 0.0, "change_in_the_work_function_eV": -0.19, "adatom's_rough_share_of_the_motion_along_the_path": 0.63, "atoms_around_the_adatom_A": "Ir 0.00 0.00 0.00; Ir 0.51 1.33 -1.94; Ir 1.71 -0.98 -1.45; Mg -1.20 -1.90 -1.15; Ir -2.16 1.13 -1.86; Ir 0.53 -0.87 -3.74; Ir 3.24 1.19 -1.94; Ir -3.65 -1.01 -1.52"}, "site at the step's foot": {"energy_over_the_terrace_site_eV": -1.491, "nearest_neighbours_A": "1 Ir at 2.50, 1 Ir at 2.52, 1 Ir at 2.57, 1 Mg at 2.68, 1 Ir at 2.69", "distance_beyond_the_edge's_row_A": 2.31, "height_over_the_edge's_row_A": -0.02, "most_displaced_atom_of_the_slab": "Mg, by 0.17 Å", "adatom's_Bader_charge_e": -0.39, "adatom's_Hirshfeld_moment_muB": 0.19, "cell's_moment_muB": 0.52, "change_in_the_work_function_eV": -0.04, "atoms_around_the_adatom_A": "Ir 0.00 0.00 0.00; Ir -1.16 2.17 -0.40; Ir -1.33 0.15 -2.13; Ir 1.44 0.15 -2.12; Mg 1.53 2.20 -0.01; Ir 0.06 -2.12 -1.66; Ir 0.09 2.48 -2.65; Ir -2.65 -2.15 -1.75; Ir 2.81 -2.14 -1.74"}, "saddle along the step's foot": {"energy_over_the_terrace_site_eV": -0.052, "nearest_neighbours_A": "1 Ir at 2.40, 1 Ir at 2.51, 1 Ir at 2.78, 1 Mg at 2.81", "distance_beyond_the_edge's_row_A": 2.93, "height_over_the_edge's_row_A": -0.19, "most_displaced_atom_of_the_slab": "Ir, by 0.12 Å", "adatom's_Bader_charge_e": -0.35, "adatom's_Hirshfeld_moment_muB": 1.01, "cell's_moment_muB": 1.67, "change_in_the_work_function_eV": -0.06, "adatom's_rough_share_of_the_motion_along_the_path": 0.91, "atoms_around_the_adatom_A": "Ir 0.00 0.00 0.00; Ir 0.40 0.86 -2.20; Ir -1.06 -1.55 -1.67; Ir 1.72 -1.48 -1.62; Mg 0.38 2.78 0.01; Ir -2.33 0.79 -1.97; Ir -2.31 2.88 -0.37; Ir 3.11 0.81 -2.05; Ir 0.38 -3.81 -1.23; Ir -0.97 3.10 -2.59; Ir 0.38 -1.17 -4.01"}, "rearranged structure": {"energy_over_the_terrace_site_eV": -2.661, "nearest_neighbours_A": "2 Ir at 2.62, 3 Ir at 2.63, 1 Ir at 2.65, 1 Ir at 2.71, 1 Mg at 2.78", "distance_beyond_the_edge's_row_A": -0.01, "height_over_the_edge's_row_A": 0.01, "most_displaced_atom_of_the_slab": "Mg, by 2.60 Å, with its neighbours 1 Ir at 2.69, 1 Ir at 2.70, 1 Ir at 2.75, 1 Ir at 2.78, 1 Ir at 2.80 Å", "adatom's_Bader_charge_e": -0.37, "adatom's_Hirshfeld_moment_muB": 0.0, "change_in_the_work_function_eV": -0.17, "atoms_around_the_adatom_A": "Ir 0.00 0.00 0.00; Ir 2.62 -0.02 0.00; Ir 1.35 0.17 -2.24; Ir -1.37 2.21 -0.41; Ir -1.38 0.18 -2.23; Ir 1.35 2.22 -0.41; Ir -2.65 -0.01 0.01; Ir 0.02 -2.11 -1.69; Mg -1.35 -2.35 0.61; Ir -0.01 2.52 -2.70; Ir 2.71 -2.12 -1.65; Ir -2.76 -2.12 -1.67"}}, "clean_surface": {"work_function_eV": {"r²SCAN+rVV10": 4.95, "PBEsol": 4.92, "RPBE": 4.69}}, "free_atom": {"moment_muB": {"r²SCAN+rVV10": 3.0, "PBEsol": 3.0, "RPBE": 3.0}}, "notes_on_the_results": {"doubts": ["The search met a structure in which the atom has gone beneath the surface, or displaced or reacted with its atoms, and which is 1.17 eV lower in r²SCAN+rVV10. So any barriers are those of a metastable adatom. In r²SCAN+rVV10 that structure is the exchange's end."]}, "run_times": ["r²SCAN+rVV10 relaxation of a bulk metal in the DFT code (1 atoms): 12 s on 8 vCPUs (AMD EPYC).", "r²SCAN+rVV10 relaxation of a clean slab (80 atoms): 2,338 s on 16 vCPUs (Intel Xeon).", "search for sites and paths on the learned potential PET-MAD-S v1.6.0 (81 atoms): 904 s on 8 vCPUs (AMD EPYC).", "r²SCAN+rVV10 single points that steer the search in the DFT code, 11 runs (81 atoms): 279 to 895 s each on 16 vCPUs (AMD EPYC, Intel Xeon).", "search for sites and paths on the learned potential PET-OMAD-S v1.0.0, corrected to the DFT points so far (81 atoms): 341 s on 16 vCPUs (AMD EPYC).", "r²SCAN+rVV10 points that settle a minimum, and its search for lower states, in the DFT code, 4 runs (81 atoms): 1,009 to 1,427 s each on 16 vCPUs (AMD EPYC, Intel Xeon).", "r²SCAN+rVV10 points that settle a saddle, and its search for lower states, in the DFT code, 6 runs (81 atoms): 1,317 to 2,191 s each on 16 vCPUs (AMD EPYC).", "search for sites and paths on the learned potential PET-OMAD-S v1.0.0, corrected to the DFT points so far, 3 runs (81 atoms): 182 to 280 s each on 8 vCPUs (AMD EPYC, Intel Xeon).", "r²SCAN+rVV10 single point of a clean slab, with the search for lower states, in the DFT code (80 atoms): 1,341 s on 16 vCPUs (AMD EPYC).", "r²SCAN+rVV10 states of a free atom in the DFT code (1 atoms): 242 s on 8 vCPUs (AMD EPYC).", "r²SCAN+rVV10 single points for the adatom's vibrations in the DFT code, 6 runs (81 atoms): 891 to 3,524 s each on 16 vCPUs (AMD EPYC, Intel Xeon).", "PBEsol relaxation of a bulk metal in the DFT code (1 atoms): 8 s on 8 vCPUs (AMD EPYC).", "PBEsol relaxation of a clean slab, 2 runs (80 atoms): 48 to 505 s each on 16 vCPUs (AMD EPYC, Intel Xeon).", "PBEsol single point of a clean slab, with the search for lower states, in the DFT code (80 atoms): 416 s on 16 vCPUs (AMD EPYC).", "PBEsol states of a free atom in the DFT code (1 atoms): 30 s on 8 vCPUs (AMD EPYC).", "PBEsol points that settle a minimum, and its search for lower states, in the DFT code, 3 runs (81 atoms): 347 to 566 s each on 16 vCPUs (AMD EPYC).", "PBEsol points that settle a saddle, and its search for lower states, in the DFT code, 5 runs (81 atoms): 398 to 1,363 s each on 16 vCPUs (AMD EPYC, Intel Xeon).", "RPBE relaxation of a bulk metal in the DFT code (1 atoms): 9 s on 8 vCPUs (AMD EPYC).", "RPBE relaxation of a clean slab, 2 runs (80 atoms): 138 to 357 s each on 16 vCPUs (AMD EPYC, Intel Xeon).", "RPBE single point of a clean slab, with the search for lower states, in the DFT code (80 atoms): 354 s on 16 vCPUs (AMD EPYC).", "RPBE states of a free atom in the DFT code (1 atoms): 49 s on 8 vCPUs (AMD EPYC).", "RPBE points that settle a minimum, and its search for lower states, in the DFT code, 3 runs (81 atoms): 404 to 619 s each on 16 vCPUs (AMD EPYC).", "RPBE points that settle a saddle, and its search for lower states, in the DFT code, 5 runs (81 atoms): 630 to 3,687 s each on 16 vCPUs (AMD EPYC, Intel Xeon)."]}